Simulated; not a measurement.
{"fragment": "CpH", "formula": "C5H6", "abbreviations": {"CpH": "cyclopentadiene, C5H6"}, "face": "CoSi₂(110)", "about": "Part of a network of reactions for the thermal atomic layer deposition of CoSi2 on itself. The slab was cut from the crystal at rev-vdW-DF2's lattice (a = 5.349 Å), and is 7.6 Å thick, with its lowest 60% of atoms held and Co and Si outermost. In rev-vdW-DF2 its surface energy is 16% above that of the lowest face that was tried, (111), at chemical potentials midway between those of the film's equilibria with its two neighbouring solids. In rev-vdW-DF2's tests of this slab with Cl, CO and an adatom, a finer k-mesh than the energies' moved an energy of adsorption by up to 0.03 eV (1.8%), a wider cell (where the site was the same) by 0.02 eV (1.3%), and more held layers by 0.03 eV (1.8%), where the percentages are of those energies' mean size.", "method": "Plane-wave PAW DFT. rev-vdW-DF2 made the structures and vibrations, from starts that learned potentials proposed, and r²SCAN+rVV10, optB88-vdW and RPBE are single points on those structures. optB88-vdW is close kin to rev-vdW-DF2, so their agreement shows little, and RPBE has no dispersion, so it binds large fragments too weakly. A star marks what is adsorbed. Each fragment is alone in its cell on a clean face, where a film that grows is crowded and rough. Energies are electronic, with no zero-point energy unless they say so. The slab is Co30Si60, with its lowest 54 atoms held, in a cell of 1.21 nm² by 25 Å, with a dipole correction. Its k-mesh is 2×2 shifted for structures and 3×3 shifted for energies, which are extrapolated from a Gaussian smearing of 0.2 eV. Each energy had a search for lower electronic states. rev-vdW-DF2's also tested for a magnet, and the other methods have spin only where it found one. Free molecules and solids were relaxed in rev-vdW-DF2 too, in cells and meshes of their own, and each method has one cutoff for them and the slab. Atoms count as bonded within 1.22 times the sum of their covalent radii plus 0.1 Å, and hollows of different stacking aren't told apart. Wavenumbers are with the slab held still, so by the reduced mass the stretch of a bond to one of its atoms is too low, by up to about half where that atom is much the lighter.", "search": "The learned potential PET-MAD relaxed 112 starts, which were made by docking it at random sites. It then tried 96 changes to the lowest. Another learned potential relaxed 144 more starts. DFT relaxed 5 of the proposed structures.", "known_errors": ["Against 9 binding energies of H, O and small molecules on Ru, Rh and Ir, derived from measurements, the mean absolute error was 0.33 eV (29% of the mean size) in rev-vdW-DF2, 0.49 (43%) in r²SCAN+rVV10, 0.33 (29%) in optB88-vdW and 0.29 (25%) in RPBE. In rev-vdW-DF2, all of them were too strong. RPBE's error is mostly that of NH₃ and two alkanes, which it binds too weakly or not at all. In rev-vdW-DF2, 7 differences between them of over 0.2 eV (0.61 on average) were 25% off, and 100% had the right sign. So rev-vdW-DF2 missed our pass mark (0.2 eV and 25%, with differences under 50% off and 85% right in sign). Trends between faces are barely tested. No measured case had a halogen, a precursor or a large ligand, or was on Mo or a compound.", "A random 75 early fragments were searched again, about three times as hard and from another seed. In rev-vdW-DF2 that found a state over 0.1 eV lower (3% of a mean formation energy) in 6 of them, by at most 0.8 eV. The larger ones among them had had about 50 to 65 starts on PET-MAD, where later ones have 112."], "first_starts_that_became_something_else_on_PET-MAD": {"cyclo[CH(CH)CH2CHCH]*": 1}, "adsorption_energy_eV": {"reaction": "CpH(g) → CpH*", "rev-vdW-DF2": -1.58, "r²SCAN+rVV10": -1.9, "optB88-vdW": -1.51, "RPBE": -0.4, "range": "1.50 eV, 111% of their mean size (0.39 eV without RPBE)", "signs": "agree"}, "formation_energy_eV": {"reaction": "5 CH4(g) → CpH* + 7 H2(g)", "rev-vdW-DF2": 4.42, "r²SCAN+rVV10": 4.86, "optB88-vdW": 4.46, "RPBE": 6.1, "range": "1.68 eV, 34% of their mean size (0.44 eV without RPBE)", "signs": "agree"}, "desorption": {"about": "Whole, by detailed balance with an ideal gas, assuming that every collision sticks with no barrier, on 15 sites a nm². It may react sooner. The adsorbate's atoms vibrate harmonically on a rigid slab, with imaginary modes and those under 50 cm⁻¹ raised to that, which understates the entropy of what is loosely bound.", "°C": [200, 300, 400], "rev-vdW-DF2_zero_point_change_on_adsorbing_eV": 0.05, "free_energy_of_adsorption_at_10_Pa_eV": {"rev-vdW-DF2": [-0.15, 0.14, 0.43], "r²SCAN+rVV10": [-0.47, -0.17, 0.11], "optB88-vdW": [-0.08, 0.21, 0.5]}, "log10_rate_constant_per_s": {"rev-vdW-DF2": [2.4, 5.2, 7.2], "r²SCAN+rVV10": [-1.0, 2.4, 4.8], "optB88-vdW": [3.2, 5.8, 7.7], "range": [4.2, 3.4, 2.9]}, "unbound_at_this_structure_or_too_weakly_bound_for_a_rate_in": ["RPBE"]}, "in_rev-vdW-DF2": {"bonded": "C to 1 Co (×2); C to 1 Si (×2)", "bonds_to_the_slab_Å": {"C1–Co(s)": [2.11], "C3–Co(s)": [2.11], "C5–Si(s)": [1.97], "C10–Si(s)": [1.97]}, "own_bonds_Å": {"C1–C3": 1.42, "C3–C5": 1.52, "C5–C7": 1.55, "C1–C10": 1.52, "C7–C10": 1.55}, "bader_charge_e": -1.17, "bader_charges_e": {"C1": -0.13, "C3": -0.13, "C5": -0.55, "C7": 0.04, "C10": -0.55}, "work_function_eV": {"clean": 5.09, "with_it": 4.46}, "d_band_centre_of_the_bonded_atoms_when_clean_eV": -1.17, "largest_move_of_a_slab_atom_Å": 0.35, "wavenumbers_cm-1": "130 140 167 308 315 440 518 593 698 714 778 844 858 901 907 935 970 998 1029 1053 1120 1154 1200 1226 1278 1361 1406 2868 2915 3007 3010 3087 3101", "poses_and_their_eV_above_it_on_the_structures_mesh": [["C to 1 Co (×2); C to 1 Si (×2)", 0.0], ["C to 1 Si (×4)", 0.01]], "structure_Å": "C1 0.00 0.00 2.05; H2 0.84 -0.55 2.46; C3 -1.33 -0.47 2.05; H4 -1.64 -1.43 2.47; C5 -2.29 0.70 1.96; H6 -3.25 0.57 2.48; C7 -1.41 1.86 2.49; H8 -1.39 1.80 3.60; H9 -1.77 2.86 2.21; C10 0.00 1.51 1.96; H11 0.82 2.02 2.47; Co(s) -0.51 -0.69 0.11; Si(s) -2.41 0.96 0.01; Si(s) -0.07 1.79 0.01"}, "run_times": ["a search for a fragment's poses with the learned potential PET-MAD (101 atoms): 640 s on 16 vCPUs (Intel Xeon).", "relaxations with a learned potential, and not DFT (101 atoms): 31 s on one shared H100.", "rev-vdW-DF2 relaxation of a slab, 6 runs (90 to 101 atoms): 25 to 606 s each on 16 vCPUs (AMD EPYC, Intel Xeon).", "rev-vdW-DF2 single point on a slab, with a search for lower electronic states, 4 runs (90 to 101 atoms): 59 to 509 s each on 16 vCPUs (AMD EPYC, Intel Xeon).", "r²SCAN+rVV10 single point on a slab, with a search for lower electronic states, 2 runs (90 to 101 atoms): 132 to 475 s each on 16 vCPUs (AMD EPYC, Intel Xeon).", "optB88-vdW single point on a slab, with a search for lower electronic states, 2 runs (90 to 101 atoms): 57 to 154 s each on 16 vCPUs (AMD EPYC, Intel Xeon).", "RPBE single point on a slab, with a search for lower electronic states, 2 runs (90 to 101 atoms): 38 to 52 s each on 16 vCPUs (AMD EPYC).", "rev-vdW-DF2 force constants of an adsorbate by finite differences in the DFT code, 2 runs (101 atoms): 1,353 to 1,933 s each on 16 vCPUs (Intel Xeon)."]}